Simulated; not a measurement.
{"material": "amorphous SiO₂/largely crystalline HfO₂ with an oxide layer of 75% Gd and 25% Ge", "family": "dipole layers between amorphous silica and largely crystalline hafnia", "design": {"dopant": "Ge", "codopant": "Gd", "share": 75}, "added_cations_1e14_per_cm2": {"Gd": 5.44, "Ge": 1.81}, "method": "Learned potentials made this structure. NEP89 quenched the two films, and PET-MAD relaxed them, and then, with every mass set to 25 u, melted the middle of the stack at 5000 K, held it at 3200 K for 4.5 ps, cooled it to 1400 K in 9 ps and then to 100 K, and relaxed it. r²SCAN in VASP at 420 eV (PAW, Γ point, dipole correction) then relaxed it for up to 12 steps, towards 0.12 eV/Å. Atoms tagged 0 stayed where the potentials put them, and those tagged 2 moved as one body. A threshold shift is the vacuum step of a blank, which is the same stack with a layer of HfO₂, less this stack's. The learned potential is poor for open 4f shells, so it melted Y in place of Gd, and only the DFT relaxation tells the two apart. There Gd is trivalent, with its 4f electrons held in the core, so their levels are left out of the gap. Our DFT code has no PAW file of Eu, Gd or Yb with 4f in the core, so VASP calculated these cells. The undoped ones are our DFT code's.", "check_against_measurements": "This method missed its check: for six elements, differences between mean shifts were 0.32 V off, where 0.25 was allowed and predicting no change gives 0.44. That supports a large change's direction, and not its size. The other quantities are unchecked. Measured with Gd alone, in other stacks: about −0.35 V from a cap of unknown dose, though +0.11 V without the gate's silicon overlayer (Caraveo-Frescas et al., Applied Physics Letters, 2012). No measured shift was compared for Ge.", "limits": "There is no silicon channel, gate metal or fixed charge, and the layer was put at the interface by hand. The potentials have no explicit long-range electrostatics. PET-MAD's energies favour large dipoles more than r²SCAN's do, so it probably exaggerates differences between layers. The slab's free faces can set its gap. The melt's height is fixed by an assumed volume for each oxide, which the added thickness mostly repeats.", "note": "This is one small glass. Its step scatters from glass to glass by 0.6 to 1.2 V, depending on the layer, so only the mean of many is a prediction. A state's shares are of its weight inside VASP's PAW spheres, and another division would give other shares.", "zero_of_the_shifts": "The blank only adds HfO₂ to HfO₂, which should shift nothing, yet its vacuum step lies 0.26 ± 0.05 V from that of the stack with no layer, for an unknown cause. So the zero of these shifts is unsure by about that much, and those from the blank were mostly more negative than the measured ones.", "threshold_shift_of_all_cells_V": {"mean": -0.382, "standard_error": 0.074, "cells": 127, "mean_from_the_stack_with_no_layer": -0.122}, "r2SCAN": {"vacuum_step_hafnia_less_silica_eV": -3.031, "slab_gap_eV": 2.675, "highest_filled_state_shares": {"O": 0.96, "Si": 0.0, "Hf": 0.0, "Gd": 0.04, "Ge": 0.0}, "lowest_empty_state_shares": {"O": 0.15, "Si": 0.0, "Hf": 0.85, "Gd": 0.0, "Ge": 0.0}, "threshold_shift_V": 1.692, "largest_force_left_eV_per_angstrom": 0.376, "dopants": {"Gd": {"effective_coordination_number": 4.82, "oxygen_bond_angstrom": 2.268, "share_of_its_oxygens_on_Si": 0.52, "share_of_its_oxygens_on_Hf": 0.56}, "Ge": {"effective_coordination_number": 3.9, "oxygen_bond_angstrom": 1.768, "share_of_its_oxygens_on_Si": 0.25, "share_of_its_oxygens_on_Hf": 0.38}}, "Si_O_Si_bridges": 39, "oxygens_on_one_Si": 19, "O_O_bonds": 0}, "structure_from_the_learned_potentials": {"cell_angstrom": [10.5, 10.5, 30.0], "elements": "O Si O O O O Si O O O Si O O O Si O O Si O Si O Si O O O Si O Si Si O Si Si O O O O Si O O O O O Si O O O O O Si Si Si Si O O O O O O O O Si O O Si Si Si O O Si O Si O Hf O O O Hf Hf Hf O O O Hf Hf O O O Hf Hf O O Hf O O O O Hf O O Hf Hf Hf O O O O O O Hf O Hf O O O O O Hf O Hf Hf O Hf O Hf O O O O O O Hf O Hf O O O O O Hf Hf O O O O O O Gd O O Gd O Gd Gd Gd O O O Gd O Ge Ge O O O O", "tags": "101011110110010110111010100010111101110000100001001010100100000101101100222222211122122112121111122112221122211121212121212121212211221212111211111111111111111111111", "positions_angstrom": [[10.347, 4.236, 14.688], [9.276, 6.598, 9.109], [2.14, 10.435, 11.365], [2.996, 5.014, 5.392], [8.984, 3.008, 10.33], [8.624, 10.444, 14.058], [5.369, 10.479, 16.187], [0.451, 7.096, 12.364], [1.563, 6.036, 7.123], [8.956, 6.35, 10.646], [1.479, 1.201, 12.257], [9.256, 2.443, 7.677], [2.486, 1.594, 9.117], [2.459, 1.851, 13.261], [8.118, 1.306, 7.566], [0.178, 0.696, 13.112], [5.795, 5.683, 13.072], [5.619, 5.34, 8.663], [4.279, 1.339, 10.978], [3.179, 0.533, 10.166], [1.624, 9.271, 14.617], [3.418, 9.474, 7.646], [6.567, 2.403, 11.237], [8.483, 7.932, 8.591], [5.87, 0.223, 12.711], [4.455, 5.193, 6.095], [5.246, 6.572, 5.733], [1.819, 4.564, 6.46], [10.334, 2.305, 19.633], [4.248, 5.209, 7.753], [5.409, 1.658, 12.141], [0.078, 3.35, 10.466], [4.756, 9.431, 17.314], [0.371, 4.664, 11.331], [0.328, 7.123, 9.056], [3.892, 7.067, 11.73], [9.063, 1.032, 12.96], [5.044, 2.638, 13.335], [0.644, 3.569, 8.964], [4.739, 2.2, 7.809], [10.146, 8.079, 6.682], [4.772, 8.794, 7.071], [9.993, 5.94, 11.842], [6.522, 4.073, 8.144], [7.016, 1.912, 6.532], [3.622, 9.763, 9.249], [6.17, 6.789, 8.191], [8.532, 0.712, 11.449], [5.922, 2.996, 7.053], [5.887, 7.631, 6.818], [7.832, 1.858, 10.451], [8.675, 8.676, 7.165], [7.564, 4.475, 14.82], [8.685, 10.321, 7.214], [0.824, 2.117, 11.125], [0.257, 4.085, 6.357], [2.465, 3.141, 6.981], [4.042, 10.465, 15.239], [2.119, 8.528, 7.5], [7.323, 1.287, 8.98], [10.026, 3.853, 7.81], [3.101, 0.407, 6.913], [5.366, 3.873, 5.793], [5.412, 6.522, 11.637], [0.922, 7.451, 7.562], [8.912, 4.105, 13.945], [8.921, 5.322, 12.897], [9.201, 5.213, 8.21], [6.555, 5.761, 14.5], [5.521, 5.496, 10.287], [3.167, 1.871, 7.661], [7.318, 8.254, 6.328], [9.622, 2.34, 23.078], [8.267, 9.344, 24.539], [3.016, 5.84, 24.548], [8.267, 5.839, 24.54], [9.635, 5.838, 23.071], [6.966, 4.087, 24.177], [9.635, 9.341, 23.07], [3.274, 6.935, 16.968], [4.105, 3.98, 18.908], [9.41, 9.473, 20.701], [1.72, 7.589, 24.178], [6.972, 7.59, 24.17], [1.014, 1.078, 19.645], [8.208, 0.604, 22.588], [5.817, 2.342, 24.606], [0.074, 9.53, 18.745], [8.169, 7.66, 20.282], [2.959, 4.082, 22.597], [6.665, 9.625, 15.699], [1.712, 0.592, 24.185], [9.388, 5.676, 20.824], [6.864, 9.341, 20.822], [6.954, 5.944, 20.124], [7.204, 8.492, 18.568], [7.817, 8.124, 16.622], [0.565, 2.34, 24.608], [5.488, 4.087, 22.793], [7.963, 0.562, 20.516], [2.867, 4.236, 20.437], [4.383, 5.84, 23.076], [0.239, 4.087, 22.795], [5.827, 5.845, 24.598], [1.75, 9.079, 20.0], [0.543, 4.639, 17.293], [2.971, 7.592, 22.594], [5.486, 0.594, 22.794], [4.37, 2.341, 23.085], [1.494, 9.649, 17.306], [5.452, 9.421, 19.267], [0.988, 3.554, 19.881], [5.828, 9.338, 24.6], [4.094, 0.628, 19.132], [5.498, 7.591, 22.782], [6.719, 2.419, 20.832], [6.965, 0.593, 24.177], [1.569, 2.03, 15.957], [4.382, 9.342, 23.078], [3.083, 7.52, 20.446], [3.008, 2.343, 24.566], [2.934, 8.848, 16.072], [8.209, 4.081, 22.589], [7.838, 4.157, 20.43], [0.575, 5.843, 24.602], [9.436, 9.313, 16.946], [3.016, 9.343, 24.55], [2.913, 4.437, 15.309], [0.239, 0.594, 22.794], [2.958, 0.604, 22.599], [5.254, 2.328, 19.384], [3.403, 7.409, 14.503], [1.714, 4.087, 24.184], [8.259, 2.342, 24.557], [4.107, 9.356, 20.98], [0.249, 7.59, 22.785], [3.807, 2.364, 20.937], [8.222, 7.592, 22.584], [2.706, 0.39, 20.504], [0.055, 5.439, 19.02], [4.624, 7.566, 19.219], [0.575, 9.337, 24.601], [9.418, 2.23, 21.017], [9.547, 2.194, 16.238], [9.885, 7.499, 18.994], [5.397, 5.633, 15.725], [3.655, 2.388, 14.881], [7.292, 7.23, 14.732], [6.65, 0.745, 18.918], [6.975, 9.071, 13.244], [8.786, 2.593, 13.332], [5.691, 5.769, 18.165], [0.185, 0.149, 15.465], [2.301, 8.095, 12.66], [9.26, 3.597, 18.982], [6.669, 3.663, 18.583], [9.293, 1.041, 18.855], [7.777, 2.146, 17.352], [4.04, 5.78, 21.041], [3.603, 5.972, 15.515], [0.44, 3.356, 16.076], [6.465, 7.74, 11.68], [5.69, 1.538, 16.563], [7.582, 6.316, 17.302], [1.806, 6.013, 19.815]]}, "structure_after_r2SCAN": {"cell_angstrom": [10.5, 10.5, 30.0], "elements": "O Si O O O O Si O O O Si O O O Si O O Si O Si O Si O O O Si O Si Si O Si Si O O O O Si O O O O O Si O O O O O Si Si Si Si O O O O O O O O Si O O Si Si Si O O Si O Si O Hf O O O Hf Hf Hf O O O Hf Hf O O O Hf Hf O O Hf O O O O Hf O O Hf Hf Hf O O O O O O Hf O Hf O O O O O Hf O Hf Hf O Hf O Hf O O O O O O Hf O Hf O O O O O Hf Hf O O O O O O Gd O O Gd O Gd Gd Gd O O O Gd O Ge Ge O O O O", "tags": "101011110110010110111010100010111101110000100001001010100100000101101100222222211122122112121111122112221122211121212121212121212211221212111211111111111111111111111", "positions_angstrom": [[9.891, 3.758, 14.655], [9.276, 6.598, 9.109], [1.917, 10.301, 11.164], [2.996, 5.014, 5.392], [8.974, 2.886, 10.392], [8.456, 9.912, 13.861], [5.016, 9.76, 16.264], [-0.011, 6.882, 12.604], [1.563, 6.036, 7.123], [8.828, 6.287, 10.61], [1.299, 0.95, 12.202], [9.256, 2.443, 7.677], [2.486, 1.594, 9.117], [2.369, 1.217, 13.303], [8.118, 1.306, 7.566], [-0.041, 0.457, 13.005], [5.323, 5.314, 12.954], [5.619, 5.34, 8.663], [4.155, 1.215, 11.076], [3.087, 0.485, 10.155], [1.398, 8.828, 14.468], [3.418, 9.474, 7.646], [6.488, 2.313, 11.274], [8.483, 7.932, 8.591], [5.878, 0.122, 12.69], [4.455, 5.193, 6.095], [5.246, 6.572, 5.733], [1.819, 4.564, 6.46], [9.86, 1.32, 19.457], [4.248, 5.209, 7.753], [5.329, 1.546, 12.174], [0.063, 3.288, 10.464], [4.443, 8.476, 17.128], [0.264, 4.634, 11.317], [0.328, 7.123, 9.056], [3.574, 6.809, 11.56], [8.82, 0.637, 12.852], [4.875, 2.391, 13.46], [0.644, 3.569, 8.964], [4.739, 2.2, 7.809], [10.146, 8.079, 6.682], [4.772, 8.794, 7.071], [9.683, 5.717, 11.873], [6.522, 4.073, 8.144], [7.016, 1.912, 6.532], [3.622, 9.763, 9.249], [6.17, 6.789, 8.191], [8.42, 0.502, 11.293], [5.922, 2.996, 7.053], [5.887, 7.631, 6.818], [7.767, 1.779, 10.465], [8.675, 8.676, 7.165], [7.107, 4.062, 14.618], [8.685, 10.321, 7.214], [0.858, 2.146, 11.241], [0.257, 4.085, 6.357], [2.465, 3.141, 6.981], [3.902, 9.717, 15.102], [2.119, 8.528, 7.5], [7.323, 1.287, 8.98], [10.026, 3.853, 7.81], [3.101, 0.407, 6.913], [5.366, 3.873, 5.793], [5.097, 6.285, 11.596], [0.922, 7.451, 7.562], [8.492, 3.68, 13.829], [8.595, 4.867, 12.745], [9.201, 5.213, 8.21], [6.004, 5.251, 14.398], [5.408, 5.367, 10.258], [3.167, 1.871, 7.661], [7.318, 8.254, 6.328], [9.061, 1.303, 22.866], [7.706, 8.307, 24.326], [2.455, 4.803, 24.336], [7.706, 4.802, 24.328], [9.074, 4.802, 22.859], [6.404, 3.05, 23.965], [9.074, 8.304, 22.857], [2.569, 6.296, 16.79], [3.628, 2.98, 18.674], [8.896, 8.477, 20.535], [1.159, 6.552, 23.966], [6.411, 6.553, 23.957], [0.513, 0.059, 19.533], [7.647, -0.433, 22.376], [5.256, 1.305, 24.394], [-0.339, 8.579, 18.574], [7.694, 6.637, 20.137], [2.398, 3.045, 22.385], [6.573, 9.38, 15.967], [1.151, -0.445, 23.973], [8.864, 4.674, 20.68], [6.357, 8.326, 20.684], [6.492, 4.925, 19.946], [6.69, 7.431, 18.469], [7.437, 7.255, 16.61], [0.004, 1.303, 24.395], [4.926, 3.05, 22.581], [7.455, -0.46, 20.323], [2.398, 3.195, 20.208], [3.822, 4.803, 22.863], [-0.322, 3.05, 22.583], [5.266, 4.808, 24.386], [1.287, 8.056, 19.79], [0.151, 3.869, 17.21], [2.41, 6.555, 22.382], [4.925, -0.443, 22.581], [3.809, 1.304, 22.872], [1.094, 8.906, 17.176], [4.966, 8.39, 19.158], [0.514, 2.538, 19.722], [5.267, 8.301, 24.387], [3.613, -0.445, 18.945], [4.936, 6.554, 22.569], [6.217, 1.382, 20.547], [6.404, -0.444, 23.964], [1.219, 1.39, 15.834], [3.821, 8.305, 22.865], [2.585, 6.479, 20.227], [2.447, 1.306, 24.354], [2.565, 8.176, 15.928], [7.648, 3.044, 22.377], [7.337, 3.101, 20.214], [0.014, 4.806, 24.39], [9.078, 8.38, 16.825], [2.455, 8.306, 24.337], [2.329, 3.802, 15.184], [-0.322, -0.443, 22.582], [2.396, -0.433, 22.386], [4.767, 1.3, 19.008], [2.942, 6.793, 14.343], [1.153, 3.05, 23.972], [7.698, 1.305, 24.345], [3.589, 8.318, 20.799], [-0.312, 6.554, 22.573], [3.309, 1.329, 20.69], [7.661, 6.555, 22.372], [2.231, -0.622, 20.303], [-0.449, 4.509, 18.904], [4.134, 6.543, 19.017], [0.014, 8.3, 24.388], [8.894, 1.224, 20.817], [9.195, 1.511, 16.079], [9.4, 6.53, 18.876], [4.834, 4.971, 15.591], [3.432, 1.844, 14.953], [6.632, 6.755, 14.798], [6.177, -0.36, 18.75], [6.536, 8.797, 13.389], [8.382, 2.13, 13.335], [5.35, 4.799, 17.96], [-0.138, -0.472, 15.332], [1.936, 7.776, 12.487], [8.8, 2.606, 18.81], [6.251, 2.685, 18.382], [8.84, 0.051, 18.66], [7.434, 1.081, 17.144], [3.541, 4.745, 20.842], [3.016, 5.348, 15.366], [0.072, 2.71, 15.894], [6.145, 7.485, 11.806], [4.991, 0.82, 16.837], [7.316, 5.388, 17.129], [1.305, 4.994, 19.703]]}, "run_times": ["melt and quench of 2 cells with the learned potential PET-MAD, 64 runs (165 atoms): 3,140 to 6,475 s each on 4 vCPUs (AMD EPYC, Intel Xeon).", "r²SCAN relaxation in VASP, 128 runs (165 atoms): 1,196 to 7,557 s each on 16 vCPUs (AMD EPYC, Intel Xeon).", "HSE06 single point in VASP, 4 runs (165 atoms): 1,632 to 2,377 s each on 16 vCPUs (AMD EPYC)."]}